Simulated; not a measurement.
{"material": "Ta on GaN(10-10)", "family": "contacts to nitride semiconductors", "design": {"semiconductor": "GaN", "face": "(10-10)", "contact": "Ta"}, "name": "Ta on GaN(10-10)", "semiconductor": "GaN", "semiconductor_face": "(10-10)", "contact": "Ta", "contact_structure": "bcc", "contact_space_group": "Im-3m", "spin": "none, so any magnetic order is left out", "terminating_element": null, "segregated_element": null, "method": "Periodic cells of alternating semiconductor and contact, each with two interfaces and its own orientation of the contact, which takes the strain. The learned potential PET-MAD chose each cell's endings and arrangement. Our DFT code then relaxed all but the semiconductor's middle in r²SCAN (PAW, 480 eV). A barrier joins r²SCAN's Fermi level to the bulk's HSE06 band edges through the electrostatic potential in that middle, with spin–orbit coupling in the valence edge. It and the interface energy are means of the cell's two interfaces. The interface energy is against the bulk semiconductor and the strained contact, whose strain energy is the learned potential's, at the chemical potentials given, and against the pure element for any added atoms. A relaxation has settled once its forces are under 0.12 eV/Å and the next step promises under 0.03 eV, or once they are under 0.35 eV/Å and two steps have gained under 0.03 eV.", "check_against_measurements": {"summary": "This method failed its comparison with measurements on such contacts. Against published electron barriers of 13 contacts on GaN and AlN, it was 1.16 eV off (root mean square), though studies of n-type and p-type layers differ by more than that among themselves. Within one study, the difference between two contacts was 1.00 eV off, which is worse than the 0.42 eV of predicting none. AlGaN₂, BN, most compounds and interface energies are unchecked. That comparison came before the search was made to favour stoichiometric faces, and a rerun of most of its cases was still worse than predicting none. The calculated gaps of GaN and AlN are 3.15 and 5.61 eV, against a measured 3.43 (Liu et al., MRS Proceedings) and 6.02 (Physical Review B 82, 075208, 2010). So these values are this method's, and aren't known to be a real contact's.", "properties": {}}, "notes": ["every interface is clean and at 0 K; the search lets the outer 3 to 4 Å of each crystal mix, which for a reactive metal can take up most or all of the contact, as that may be only 11 Å thick", "the search is short and can miss the lowest arrangement, and the barriers have no image lowering or band bending", "the k-mesh is shifted to leave out the zone's centre, so states at a band's very edge aren't sampled; a negative barrier means that the Fermi level lies in the band, and its size is rough", "VASP supplied the band edges' small steps from the k-mesh to the true extrema, and the spin–orbit shift"], "caution": "Some of these results are doubtful; see the notes after them.", "electron_barrier_eV": 0.59, "hole_barrier_eV": 2.56, "hse06_band_gap_eV": 3.15, "interface_energy_J_per_m2": 0.26, "values_are": "means over the cells", "cells_without_a_result": 0, "barrier_standard_error_eV": 0.19, "barrier_standard_error_is": "from the 0.27 eV by which such a contact's cells usually scatter", "chemical_potentials_against_the_elements_eV": {"Ga": -0.65, "N": -0.65, "Ta": 0.0}, "cells": [{"contact_face": "(310)", "contact_strains_percent": [-0.6, -3.5], "area_angstrom2": 66.2, "formula": "Ga63N70Ta49", "electron_barrier_eV": 0.56, "hole_barrier_eV": 2.59, "interface_energy_J_per_m2": 0.17, "k_mesh": [4, 4, 1], "largest_force_eV_per_angstrom": 0.072, "relaxation_settled": true, "thickest_mixed_layer_angstrom": 1.3, "contact_atoms": 49, "contact_atoms_over_3.6_angstrom_from_the_semiconductors": 25, "structure_from_the_learned_potential": {"lattice_angstrom": [[6.377, 0.0, 0.0], [0.0, 10.388, 0.0], [1.578, -4.079, 35.709]], "species": ["Ta", "Ta", "Ta", "Ta", "Ta", "Ta", "Ta", "Ta", "Ta", "Ta", "Ta", "Ta", "Ta", "N", "Ta", "Ta", "Ta", "Ga", "N", "N", "N", "N", "Ga", "Ta", "N", "N", "Ga", "Ga", "Ga", "Ga", "N", "N", "Ga", "Ga", "N", "N", "N", "N", "Ga", "Ga", "N", "N", "Ga", "Ga", "Ga", "Ga", "N", "N", "N", "N", "N", "N", "Ga", "Ga", "Ga", "Ga", "Ga", "N", "Ga", "N", "Ga", "N", "Ga", "N", "Ga", "N", "Ga", "N", "Ga", "N", "Ga", "N", "Ga", "N", "Ga", "N", "Ga", "N", "Ga", "N", "Ga", "N", "Ga", "N", "Ga", "N", "Ga", "N", "Ga", "N", "Ga", "N", "Ga", "N", "Ga", "N", "Ga", "N", "Ga", "N", "Ga", "N", "Ga", "N", "Ga", "N", "Ga", "N", "Ga", "N", "Ga", "N", "Ga", "N", "Ga", "N", "Ga", "N", "Ga", "N", "Ga", "Ga", "Ga", "Ga", "N", "N", "N", "N", "N", "N", "Ga", "Ga", "N", "N", "Ga", "Ga", "Ga", "Ga", "Ga", "Ga", "N", "N", "N", "N", "N", "N", "N", "Ga", "Ta", "Ta", "Ta", "Ta", "N", "N", "Ta", "Ta", "Ta", "Ta", "Ta", "Ta", "Ta", "Ta", "Ta", "Ta", "Ta", "Ta", "Ta", "Ta", "Ta", "Ta", "Ta", "Ta", "Ta", "Ta", "Ta", "Ta", "Ta", "Ta", "Ta", "Ta", "Ta", "Ta"], "cartesian_positions_angstrom": [[0.022, 10.326, -16.103], [3.197, 10.32, -16.084], [4.782, 5.176, -15.959], [1.634, 5.189, -15.956], [0.034, 3.199, -15.073], [4.794, 8.144, -15.045], [1.592, 8.158, -15.012], [3.215, 3.136, -14.86], [4.917, 1.093, -14.045], [1.513, 1.067, -14.001], [3.215, 6.008, -13.587], [6.369, 6.06, -13.592], [3.218, 9.374, -13.114], [0.042, 2.285, -13.056], [6.327, 9.357, -13.047], [4.989, 3.684, -12.424], [1.471, 3.682, -12.418], [3.252, 1.734, -12.221], [1.632, 5.709, -12.035], [4.757, 5.686, -12.037], [4.693, 0.02, -12.062], [1.583, 10.124, -12.034], [4.745, 7.634, -11.808], [1.61, 7.708, -11.771], [4.815, 3.281, -10.287], [1.572, 3.298, -10.268], [4.787, 10.283, -10.124], [1.58, 10.328, -10.096], [4.784, 5.215, -10.046], [1.589, 5.21, -10.016], [4.783, 8.324, -9.963], [1.596, 8.374, -9.871], [3.194, 2.621, -9.341], [6.377, 2.604, -9.316], [3.191, 0.646, -9.275], [6.365, 0.637, -9.261], [3.192, 5.808, -9.166], [6.371, 5.821, -9.162], [6.357, 7.755, -9.037], [3.209, 7.75, -9.037], [3.191, 3.206, -7.448], [6.377, 3.206, -7.436], [3.188, 10.401, -7.362], [6.373, 10.399, -7.357], [6.375, 5.15, -7.312], [3.191, 5.149, -7.311], [3.195, 8.443, -7.27], [6.369, 8.443, -7.268], [1.593, 0.64, -6.463], [4.78, 0.642, -6.46], [1.595, 5.822, -6.437], [4.782, 5.821, -6.432], [1.597, 2.589, -6.478], [4.782, 2.59, -6.475], [1.594, 7.787, -6.384], [4.783, 7.785, -6.37], [4.782, 0.009, -4.592], [4.782, 8.442, -4.572], [4.783, 5.182, -4.578], [4.782, 3.229, -4.633], [1.595, 0.008, -4.593], [1.594, 8.44, -4.579], [1.595, 5.184, -4.581], [1.595, 3.23, -4.634], [3.188, 7.792, -3.682], [3.188, 5.836, -3.682], [3.188, 2.599, -3.682], [3.188, 0.642, -3.682], [6.377, 7.792, -3.682], [6.377, 5.836, -3.682], [6.377, 2.599, -3.682], [6.377, 0.642, -3.682], [6.377, 0.002, -1.841], [6.377, 8.433, -1.841], [6.377, 5.196, -1.841], [6.377, 3.239, -1.841], [3.188, 0.002, -1.841], [3.188, 8.433, -1.841], [3.188, 5.196, -1.841], [3.188, 3.239, -1.841], [4.783, 7.792, -0.92], [4.783, 5.836, -0.92], [4.783, 2.599, -0.92], [4.783, 0.642, -0.92], [1.594, 7.792, -0.92], [1.594, 5.836, -0.92], [1.594, 2.599, -0.92], [1.594, 0.642, -0.92], [1.594, 0.002, 0.92], [1.594, 8.433, 0.92], [1.594, 5.196, 0.92], [1.594, 3.239, 0.92], [4.783, 0.002, 0.92], [4.783, 8.433, 0.92], [4.783, 5.196, 0.92], [4.783, 3.239, 0.92], [6.377, 7.792, 1.841], [6.377, 5.836, 1.841], [6.377, 2.599, 1.841], [6.377, 0.642, 1.841], [3.188, 7.792, 1.841], [3.188, 5.836, 1.841], [3.188, 2.599, 1.841], [3.188, 0.642, 1.841], [3.188, 0.002, 3.682], [3.188, 8.433, 3.682], [3.188, 5.196, 3.682], [3.188, 3.239, 3.682], [6.377, 0.002, 3.682], [6.377, 8.433, 3.682], [6.377, 5.196, 3.682], [6.377, 3.239, 3.682], [1.594, 7.794, 4.599], [1.594, 5.841, 4.603], [1.595, 2.606, 4.585], [1.594, 0.647, 4.598], [4.783, 7.799, 4.598], [4.782, 5.844, 4.602], [4.783, 2.597, 4.583], [4.782, 0.637, 4.625], [1.595, 10.365, 6.393], [4.784, 5.199, 6.413], [1.595, 5.204, 6.419], [4.783, 10.373, 6.448], [4.783, 3.243, 6.429], [1.595, 3.25, 6.433], [4.783, 8.427, 6.466], [1.594, 8.419, 6.476], [0.023, 0.663, 7.345], [3.166, 0.663, 7.346], [6.377, 2.612, 7.33], [3.19, 2.612, 7.33], [3.191, 5.832, 7.356], [6.374, 5.832, 7.357], [3.197, 7.797, 7.407], [6.369, 7.797, 7.409], [3.208, 5.116, 9.131], [6.363, 5.116, 9.132], [3.039, 0.092, 9.14], [0.148, 0.093, 9.14], [3.207, 3.162, 9.175], [6.359, 3.161, 9.175], [3.182, 8.539, 9.216], [6.38, 8.542, 9.219], [1.596, 5.943, 10.104], [4.785, 5.964, 10.12], [1.593, 0.712, 10.361], [4.783, 9.351, 10.432], [1.598, 2.789, 10.616], [4.786, 2.774, 10.645], [3.127, 7.366, 10.848], [0.06, 7.367, 10.852], [6.373, 3.934, 11.539], [3.194, 3.935, 11.538], [3.07, 0.338, 12.001], [0.116, 0.337, 12.005], [4.78, 5.23, 12.178], [1.593, 5.224, 12.22], [4.782, 8.461, 13.003], [1.593, 8.449, 13.051], [3.181, 3.034, 13.387], [6.379, 3.034, 13.388], [3.193, 6.387, 14.268], [6.372, 6.386, 14.269], [4.783, 1.0, 14.314], [1.594, 1.005, 14.358], [1.594, 4.239, 15.361], [4.783, 4.24, 15.355], [3.2, 9.373, 15.322], [6.367, 9.373, 15.324], [3.197, 2.112, 16.451], [6.369, 2.11, 16.45], [4.783, 7.331, 16.422], [1.596, 7.334, 16.425], [4.786, 10.434, 17.534], [1.6, 10.427, 17.555], [6.376, 5.23, 17.509], [3.186, 5.23, 17.508], [6.359, 8.374, 18.596], [3.219, 8.371, 18.594], [1.59, 3.125, 18.582], [4.78, 3.128, 18.58]]}, "structure_relaxed_in_r2scan": {"lattice_angstrom": [[6.377, 0.0, 0.0], [0.0, 10.388, 0.0], [1.589, -4.077, 35.746]], "species": ["Ta", "Ta", "Ta", "Ta", "Ta", "Ta", "Ta", "Ta", "Ta", "Ta", "Ta", "Ta", "Ta", "N", "Ta", "Ta", "Ta", "Ga", "N", "N", "N", "N", "Ga", "Ta", "N", "N", "Ga", "Ga", "Ga", "Ga", "N", "N", "Ga", "Ga", "N", "N", "N", "N", "Ga", "Ga", "N", "N", "Ga", "Ga", "Ga", "Ga", "N", "N", "N", "N", "N", "N", "Ga", "Ga", "Ga", "Ga", "Ga", "N", "Ga", "N", "Ga", "N", "Ga", "N", "Ga", "N", "Ga", "N", "Ga", "N", "Ga", "N", "Ga", "N", "Ga", "N", "Ga", "N", "Ga", "N", "Ga", "N", "Ga", "N", "Ga", "N", "Ga", "N", "Ga", "N", "Ga", "N", "Ga", "N", "Ga", "N", "Ga", "N", "Ga", "N", "Ga", "N", "Ga", "N", "Ga", "N", "Ga", "N", "Ga", "N", "Ga", "N", "Ga", "N", "Ga", "N", "Ga", "N", "Ga", "N", "Ga", "Ga", "Ga", "Ga", "N", "N", "N", "N", "N", "N", "Ga", "Ga", "N", "N", "Ga", "Ga", "Ga", "Ga", "Ga", "Ga", "N", "N", "N", "N", "N", "N", "N", "Ga", "Ta", "Ta", "Ta", "Ta", "N", "N", "Ta", "Ta", "Ta", "Ta", "Ta", "Ta", "Ta", "Ta", "Ta", "Ta", "Ta", "Ta", "Ta", "Ta", "Ta", "Ta", "Ta", "Ta", "Ta", "Ta", "Ta", "Ta", "Ta", "Ta", "Ta", "Ta", "Ta", "Ta"], "cartesian_positions_angstrom": [[0.025, 10.326, -16.156], [3.207, 10.33, -16.122], [4.777, 5.19, -15.954], [1.651, 5.202, -15.956], [0.05, 3.246, -15.154], [4.794, 8.137, -15.064], [1.585, 8.148, -14.994], [3.223, 3.154, -14.922], [4.95, 1.11, -14.11], [1.509, 1.093, -14.063], [3.208, 6.059, -13.581], [6.384, 6.051, -13.597], [3.209, 9.374, -13.132], [0.044, 2.32, -13.11], [6.316, 9.372, -13.075], [4.983, 3.678, -12.506], [1.501, 3.657, -12.482], [3.279, 1.711, -12.263], [1.602, 5.688, -12.019], [4.779, 5.673, -12.032], [4.656, 0.101, -12.078], [1.557, 10.09, -12.018], [4.766, 7.635, -11.822], [1.578, 7.702, -11.778], [4.813, 3.299, -10.26], [1.588, 3.305, -10.245], [4.783, 10.316, -10.156], [1.584, 10.346, -10.107], [4.787, 5.213, -10.06], [1.588, 5.208, -10.03], [4.779, 8.361, -9.957], [1.596, 8.39, -9.862], [3.2, 2.631, -9.344], [6.38, 2.616, -9.334], [3.194, 0.656, -9.253], [6.361, 0.651, -9.253], [3.194, 5.83, -9.164], [6.37, 5.841, -9.158], [6.352, 7.774, -9.052], [3.21, 7.769, -9.05], [3.192, 3.221, -7.43], [6.379, 3.218, -7.424], [3.189, 10.413, -7.377], [6.371, 10.412, -7.378], [6.375, 5.163, -7.33], [3.191, 5.164, -7.33], [3.194, 8.454, -7.26], [6.369, 8.455, -7.26], [1.592, 0.647, -6.457], [4.781, 0.649, -6.451], [1.595, 5.832, -6.433], [4.783, 5.831, -6.428], [1.597, 2.597, -6.484], [4.784, 2.598, -6.482], [1.593, 7.798, -6.393], [4.782, 7.795, -6.379], [4.782, 0.011, -4.604], [4.783, 8.443, -4.564], [4.783, 5.184, -4.59], [4.783, 3.231, -4.622], [1.594, 0.01, -4.606], [1.594, 8.441, -4.571], [1.594, 5.186, -4.593], [1.595, 3.232, -4.623], [3.188, 7.792, -3.682], [3.188, 5.836, -3.682], [3.188, 2.599, -3.682], [3.188, 0.642, -3.682], [6.377, 7.792, -3.682], [6.377, 5.836, -3.682], [6.377, 2.599, -3.682], [6.377, 0.642, -3.682], [6.377, 0.002, -1.841], [6.377, 8.433, -1.841], [6.377, 5.196, -1.841], [6.377, 3.239, -1.841], [3.188, 0.002, -1.841], [3.188, 8.433, -1.841], [3.188, 5.196, -1.841], [3.188, 3.239, -1.841], [4.783, 7.792, -0.92], [4.783, 5.836, -0.92], [4.783, 2.599, -0.92], [4.783, 0.642, -0.92], [1.594, 7.792, -0.92], [1.594, 5.836, -0.92], [1.594, 2.599, -0.92], [1.594, 0.642, -0.92], [1.594, 0.002, 0.92], [1.594, 8.433, 0.92], [1.594, 5.196, 0.92], [1.594, 3.239, 0.92], [4.783, 0.002, 0.92], [4.783, 8.433, 0.92], [4.783, 5.196, 0.92], [4.783, 3.239, 0.92], [6.377, 7.792, 1.841], [6.377, 5.836, 1.841], [6.377, 2.599, 1.841], [6.377, 0.642, 1.841], [3.188, 7.792, 1.841], [3.188, 5.836, 1.841], [3.188, 2.599, 1.841], [3.188, 0.642, 1.841], [3.188, 0.002, 3.682], [3.188, 8.433, 3.682], [3.188, 5.196, 3.682], [3.188, 3.239, 3.682], [6.377, 0.002, 3.682], [6.377, 8.433, 3.682], [6.377, 5.196, 3.682], [6.377, 3.239, 3.682], [1.594, 7.792, 4.605], [1.594, 5.839, 4.592], [1.594, 2.604, 4.599], [1.594, 0.646, 4.591], [4.783, 7.798, 4.606], [4.782, 5.842, 4.591], [4.782, 2.596, 4.599], [4.782, 0.637, 4.618], [1.594, 10.371, 6.41], [4.782, 5.198, 6.42], [1.594, 5.202, 6.427], [4.782, 10.377, 6.463], [4.782, 3.245, 6.426], [1.594, 3.252, 6.428], [4.783, 8.431, 6.446], [1.594, 8.425, 6.446], [0.022, 0.664, 7.344], [3.166, 0.665, 7.345], [6.377, 2.615, 7.353], [3.187, 2.616, 7.354], [3.19, 5.838, 7.343], [6.375, 5.838, 7.343], [3.194, 7.801, 7.398], [6.372, 7.8, 7.397], [3.214, 5.149, 9.15], [6.352, 5.146, 9.149], [3.038, 0.1, 9.167], [0.147, 0.102, 9.168], [3.199, 3.183, 9.183], [6.363, 3.181, 9.181], [3.171, 8.524, 9.179], [6.398, 8.524, 9.178], [1.594, 5.964, 10.124], [4.784, 6.0, 10.108], [1.594, 0.79, 10.344], [4.78, 9.438, 10.415], [1.592, 2.815, 10.643], [4.782, 2.759, 10.696], [3.116, 7.41, 10.845], [0.072, 7.412, 10.838], [6.361, 3.968, 11.524], [3.2, 3.963, 11.528], [3.039, 0.314, 11.962], [0.141, 0.32, 11.962], [4.777, 5.251, 12.179], [1.596, 5.231, 12.242], [4.784, 8.512, 12.984], [1.595, 8.487, 13.072], [3.196, 3.084, 13.414], [6.362, 3.093, 13.407], [3.196, 6.437, 14.248], [6.372, 6.437, 14.251], [4.782, 1.063, 14.288], [1.592, 1.075, 14.254], [1.591, 4.301, 15.372], [4.78, 4.311, 15.371], [3.211, 9.411, 15.294], [6.372, 9.414, 15.294], [3.198, 2.144, 16.406], [6.374, 2.141, 16.409], [4.794, 7.372, 16.418], [1.608, 7.386, 16.38], [4.806, 10.436, 17.548], [1.605, 10.424, 17.566], [6.374, 5.25, 17.498], [3.197, 5.249, 17.499], [6.387, 8.398, 18.567], [3.226, 8.385, 18.579], [1.612, 3.122, 18.584], [4.77, 3.132, 18.59]]}}, {"contact_face": "(100)", "contact_strains_percent": [4.8, -3.5], "area_angstrom2": 66.2, "formula": "Ga60N64Ta48", "electron_barrier_eV": 0.62, "hole_barrier_eV": 2.53, "interface_energy_J_per_m2": 0.34, "rough_electron_barriers_at_the_semiconductors_upper_and_lower_faces_from_the_field_in_its_middle_eV": [0.87, 0.37], "k_mesh": [4, 4, 1], "largest_force_eV_per_angstrom": 0.023, "relaxation_settled": true, "thickest_mixed_layer_angstrom": 0.3, "contact_atoms": 48, "contact_atoms_over_3.6_angstrom_from_the_semiconductors": 26, "structure_from_the_learned_potential": {"lattice_angstrom": [[6.377, 0.0, 0.0], [0.0, 10.388, 0.0], [1.609, 1.067, 34.75]], "species": ["Ta", "Ta", "Ta", "Ta", "Ta", "Ta", "Ta", "Ta", "Ta", "Ta", "Ta", "Ta", "N", "N", "Ga", "Ga", "Ga", "Ga", "N", "N", "N", "N", "N", "N", "Ga", "Ga", "Ga", "Ga", "N", "N", "Ga", "Ga", "N", "N", "Ga", "Ga", "Ga", "N", "Ga", "N", "Ga", "N", "Ga", "N", "Ga", "N", "Ga", "N", "Ga", "N", "Ga", "N", "Ga", "N", "Ga", "N", "Ga", "N", "Ga", "N", "Ga", "N", "Ga", "N", "Ga", "N", "Ga", "N", "Ga", "N", "Ga", "N", "Ga", "N", "Ga", "N", "Ga", "N", "Ga", "N", "Ga", "N", "Ga", "N", "Ga", "N", "Ga", "N", "Ga", "N", "Ga", "N", "Ga", "N", "Ga", "N", "Ga", "N", "Ga", "N", "Ga", "Ga", "Ga", "Ga", "N", "N", "N", "N", "N", "Ga", "Ga", "N", "Ga", "Ga", "N", "N", "Ga", "Ga", "N", "N", "N", "N", "Ga", "Ga", "Ga", "Ga", "N", "N", "Ga", "Ga", "N", "N", "Ta", "Ta", "N", "N", "N", "N", "Ta", "Ta", "Ta", "Ta", "Ta", "Ta", "Ta", "Ta", "Ta", "Ta", "Ta", "Ta", "Ta", "Ta", "Ta", "Ta", "Ta", "Ta", "Ta", "Ta", "Ta", "Ta", "Ta", "Ta", "Ta", "Ta", "Ta", "Ta", "Ta", "Ta", "Ta", "Ta", "Ta", "Ta"], "cartesian_positions_angstrom": [[3.184, 5.499, -12.662], [6.373, 5.499, -12.662], [3.185, 2.062, -12.359], [6.373, 2.062, -12.359], [6.373, 8.913, -12.316], [3.184, 8.913, -12.316], [1.59, 3.998, -10.799], [4.778, 3.998, -10.798], [4.779, 6.94, -10.75], [1.591, 6.94, -10.75], [4.78, 0.306, -10.558], [1.592, 0.308, -10.558], [3.188, 5.457, -10.436], [6.376, 5.457, -10.436], [0.002, 8.567, -9.322], [3.19, 8.567, -9.322], [3.19, 2.415, -9.283], [0.001, 2.415, -9.283], [3.186, 0.414, -9.113], [6.374, 0.414, -9.113], [3.189, 3.169, -7.383], [6.377, 3.169, -7.383], [6.377, 8.478, -7.339], [3.188, 8.478, -7.339], [3.187, 5.061, -7.252], [6.376, 5.061, -7.252], [3.188, 0.026, -7.229], [6.377, 10.414, -7.229], [1.594, 5.831, -6.55], [4.782, 5.831, -6.55], [4.783, 7.819, -6.496], [1.594, 7.819, -6.496], [1.594, 0.653, -6.37], [4.782, 0.653, -6.37], [1.595, 2.568, -6.421], [4.783, 2.568, -6.421], [4.783, -0.026, -4.549], [4.782, 8.4, -4.627], [4.782, 5.195, -4.565], [4.782, 3.257, -4.614], [1.595, -0.026, -4.549], [1.594, 8.4, -4.627], [1.594, 5.195, -4.565], [1.594, 3.257, -4.614], [3.188, 7.792, -3.682], [3.188, 5.836, -3.682], [3.188, 2.599, -3.682], [3.188, 0.642, -3.682], [6.377, 7.792, -3.682], [6.377, 5.836, -3.682], [6.377, 2.599, -3.682], [6.377, 0.642, -3.682], [6.377, 0.002, -1.841], [6.377, 8.433, -1.841], [6.377, 5.196, -1.841], [6.377, 3.239, -1.841], [3.188, 0.002, -1.841], [3.188, 8.433, -1.841], [3.188, 5.196, -1.841], [3.188, 3.239, -1.841], [4.783, 7.792, -0.92], [4.783, 5.836, -0.92], [4.783, 2.599, -0.92], [4.783, 0.642, -0.92], [1.594, 7.792, -0.92], [1.594, 5.836, -0.92], [1.594, 2.599, -0.92], [1.594, 0.642, -0.92], [1.594, 0.002, 0.92], [1.594, 8.433, 0.92], [1.594, 5.196, 0.92], [1.594, 3.239, 0.92], [4.783, 0.002, 0.92], [4.783, 8.433, 0.92], [4.783, 5.196, 0.92], [4.783, 3.239, 0.92], [6.377, 7.792, 1.841], [6.377, 5.836, 1.841], [6.377, 2.599, 1.841], [6.377, 0.642, 1.841], [3.188, 7.792, 1.841], [3.188, 5.836, 1.841], [3.188, 2.599, 1.841], [3.188, 0.642, 1.841], [3.188, 0.002, 3.682], [3.188, 8.433, 3.682], [3.188, 5.196, 3.682], [3.188, 3.239, 3.682], [6.377, 0.002, 3.682], [6.377, 8.433, 3.682], [6.377, 5.196, 3.682], [6.377, 3.239, 3.682], [1.595, 7.788, 4.587], [1.594, 5.834, 4.617], [1.595, 2.602, 4.585], [1.594, 0.644, 4.596], [4.783, 7.788, 4.587], [4.782, 5.834, 4.617], [4.783, 2.602, 4.585], [4.782, 0.644, 4.596], [1.595, 10.39, 6.414], [4.783, 10.39, 6.414], [4.783, 5.194, 6.457], [1.594, 5.194, 6.457], [1.595, 3.244, 6.428], [4.783, 3.244, 6.428], [4.783, 8.43, 6.444], [1.595, 8.43, 6.444], [6.377, 0.654, 7.333], [0.001, 2.618, 7.327], [3.189, 2.618, 7.327], [3.188, 0.654, 7.333], [6.378, 7.764, 7.328], [3.189, 7.764, 7.328], [6.376, 5.82, 7.406], [3.188, 5.82, 7.406], [6.378, 10.385, 9.122], [3.189, 10.386, 9.123], [0.0, 3.231, 9.177], [3.189, 3.231, 9.178], [6.378, 8.452, 9.182], [3.19, 8.452, 9.182], [3.189, 5.207, 9.28], [0.001, 5.207, 9.279], [1.596, 7.865, 10.053], [4.784, 7.865, 10.053], [1.596, 0.549, 10.083], [4.782, 0.549, 10.083], [4.783, 2.577, 10.134], [1.594, 2.576, 10.134], [4.782, 5.938, 10.171], [1.594, 5.938, 10.171], [1.571, 10.368, 12.029], [4.814, 10.369, 12.029], [1.605, 8.302, 12.101], [4.788, 8.302, 12.101], [3.193, 4.62, 12.345], [0.004, 4.621, 12.346], [4.788, 6.148, 12.28], [1.599, 6.148, 12.28], [1.598, 3.25, 12.714], [4.786, 3.25, 12.714], [3.194, 8.247, 13.696], [0.005, 8.245, 13.7], [3.196, 1.267, 14.013], [0.007, 1.284, 14.036], [3.194, 4.889, 14.472], [0.006, 4.886, 14.474], [4.79, 6.7, 15.726], [4.788, 2.99, 15.825], [4.791, 9.959, 15.596], [1.602, 6.7, 15.726], [1.604, 2.99, 15.825], [1.603, 9.959, 15.596], [3.199, 8.345, 17.335], [3.2, 4.834, 17.443], [3.198, 1.29, 17.39], [0.011, 8.345, 17.334], [0.012, 4.833, 17.444], [0.01, 1.292, 17.387], [1.606, 10.04, 19.047], [1.607, 6.601, 18.994], [1.605, 3.036, 19.065], [4.794, 10.04, 19.046], [4.795, 6.601, 18.994], [4.794, 3.036, 19.065], [0.011, 1.349, 20.813], [0.011, 8.371, 20.67], [0.011, 4.768, 20.644], [3.199, 1.349, 20.813], [3.2, 8.371, 20.67], [3.2, 4.768, 20.644]]}, "structure_relaxed_in_r2scan": {"lattice_angstrom": [[6.377, 0.0, 0.0], [0.0, 10.388, 0.0], [1.597, 1.135, 34.764]], "species": ["Ta", "Ta", "Ta", "Ta", "Ta", "Ta", "Ta", "Ta", "Ta", "Ta", "Ta", "Ta", "N", "N", "Ga", "Ga", "Ga", "Ga", "N", "N", "N", "N", "N", "N", "Ga", "Ga", "Ga", "Ga", "N", "N", "Ga", "Ga", "N", "N", "Ga", "Ga", "Ga", "N", "Ga", "N", "Ga", "N", "Ga", "N", "Ga", "N", "Ga", "N", "Ga", "N", "Ga", "N", "Ga", "N", "Ga", "N", "Ga", "N", "Ga", "N", "Ga", "N", "Ga", "N", "Ga", "N", "Ga", "N", "Ga", "N", "Ga", "N", "Ga", "N", "Ga", "N", "Ga", "N", "Ga", "N", "Ga", "N", "Ga", "N", "Ga", "N", "Ga", "N", "Ga", "N", "Ga", "N", "Ga", "N", "Ga", "N", "Ga", "N", "Ga", "N", "Ga", "Ga", "Ga", "Ga", "N", "N", "N", "N", "N", "Ga", "Ga", "N", "Ga", "Ga", "N", "N", "Ga", "Ga", "N", "N", "N", "N", "Ga", "Ga", "Ga", "Ga", "N", "N", "Ga", "Ga", "N", "N", "Ta", "Ta", "N", "N", "N", "N", "Ta", "Ta", "Ta", "Ta", "Ta", "Ta", "Ta", "Ta", "Ta", "Ta", "Ta", "Ta", "Ta", "Ta", "Ta", "Ta", "Ta", "Ta", "Ta", "Ta", "Ta", "Ta", "Ta", "Ta", "Ta", "Ta", "Ta", "Ta", "Ta", "Ta", "Ta", "Ta", "Ta", "Ta"], "cartesian_positions_angstrom": [[3.188, 5.461, -12.812], [6.377, 5.461, -12.812], [3.188, 2.027, -12.36], [6.377, 2.027, -12.36], [6.376, 8.872, -12.285], [3.188, 8.872, -12.285], [1.594, 3.955, -10.861], [4.782, 3.955, -10.861], [4.783, 6.887, -10.796], [1.594, 6.887, -10.796], [4.782, 0.335, -10.578], [1.594, 0.335, -10.578], [3.188, 5.411, -10.639], [6.376, 5.411, -10.638], [0.0, 8.521, -9.33], [3.188, 8.521, -9.33], [3.188, 2.426, -9.287], [-0.0, 2.426, -9.287], [3.188, 0.414, -9.111], [6.377, 0.414, -9.111], [3.188, 3.179, -7.381], [6.377, 3.179, -7.38], [6.377, 8.488, -7.331], [3.188, 8.488, -7.331], [3.188, 5.104, -7.345], [6.377, 5.104, -7.343], [3.188, 0.033, -7.237], [6.377, 10.421, -7.237], [1.594, 5.825, -6.5], [4.782, 5.825, -6.499], [4.783, 7.806, -6.501], [1.594, 7.806, -6.5], [1.594, 0.669, -6.367], [4.783, 0.669, -6.367], [1.594, 2.593, -6.434], [4.782, 2.593, -6.434], [4.783, -0.02, -4.567], [4.783, 8.41, -4.614], [4.783, 5.198, -4.592], [4.783, 3.254, -4.596], [1.594, -0.02, -4.567], [1.594, 8.41, -4.614], [1.594, 5.198, -4.592], [1.594, 3.254, -4.596], [3.188, 7.792, -3.682], [3.188, 5.836, -3.682], [3.188, 2.599, -3.682], [3.188, 0.642, -3.682], [6.377, 7.792, -3.682], [6.377, 5.836, -3.682], [6.377, 2.599, -3.682], [6.377, 0.642, -3.682], [6.377, 0.002, -1.841], [6.377, 8.433, -1.841], [6.377, 5.196, -1.841], [6.377, 3.239, -1.841], [3.188, 0.002, -1.841], [3.188, 8.433, -1.841], [3.188, 5.196, -1.841], [3.188, 3.239, -1.841], [4.783, 7.792, -0.92], [4.783, 5.836, -0.92], [4.783, 2.599, -0.92], [4.783, 0.642, -0.92], [1.594, 7.792, -0.92], [1.594, 5.836, -0.92], [1.594, 2.599, -0.92], [1.594, 0.642, -0.92], [1.594, 0.002, 0.92], [1.594, 8.433, 0.92], [1.594, 5.196, 0.92], [1.594, 3.239, 0.92], [4.783, 0.002, 0.92], [4.783, 8.433, 0.92], [4.783, 5.196, 0.92], [4.783, 3.239, 0.92], [6.377, 7.792, 1.841], [6.377, 5.836, 1.841], [6.377, 2.599, 1.841], [6.377, 0.642, 1.841], [3.188, 7.792, 1.841], [3.188, 5.836, 1.841], [3.188, 2.599, 1.841], [3.188, 0.642, 1.841], [3.188, 0.002, 3.682], [3.188, 8.433, 3.682], [3.188, 5.196, 3.682], [3.188, 3.239, 3.682], [6.377, 0.002, 3.682], [6.377, 8.433, 3.682], [6.377, 5.196, 3.682], [6.377, 3.239, 3.682], [1.594, 7.787, 4.595], [1.594, 5.835, 4.607], [1.594, 2.602, 4.598], [1.594, 0.643, 4.593], [4.783, 7.787, 4.595], [4.783, 5.835, 4.607], [4.783, 2.602, 4.599], [4.783, 0.643, 4.593], [1.594, 10.394, 6.429], [4.783, 10.394, 6.429], [4.783, 5.19, 6.462], [1.594, 5.19, 6.462], [1.594, 3.241, 6.422], [4.783, 3.241, 6.422], [4.783, 8.433, 6.432], [1.594, 8.433, 6.432], [6.377, 0.658, 7.338], [0.0, 2.624, 7.358], [3.189, 2.624, 7.358], [3.189, 0.658, 7.338], [6.377, 7.769, 7.332], [3.189, 7.769, 7.332], [6.377, 5.826, 7.39], [3.189, 5.826, 7.39], [6.377, 10.404, 9.153], [3.189, 10.404, 9.153], [0.0, 3.232, 9.177], [3.189, 3.232, 9.177], [6.377, 8.467, 9.159], [3.189, 8.466, 9.159], [3.189, 5.184, 9.277], [0.0, 5.184, 9.277], [1.594, 7.854, 10.03], [4.783, 7.854, 10.03], [1.595, 0.538, 10.127], [4.782, 0.538, 10.127], [4.783, 2.629, 10.215], [1.594, 2.629, 10.215], [4.783, 5.936, 10.148], [1.595, 5.936, 10.148], [1.597, 10.323, 12.062], [4.782, 10.323, 12.062], [1.595, 8.241, 12.054], [4.784, 8.241, 12.054], [3.189, 4.592, 12.339], [0.001, 4.592, 12.338], [4.783, 6.078, 12.284], [1.595, 6.078, 12.284], [1.594, 3.192, 12.769], [4.783, 3.192, 12.769], [3.189, 8.219, 13.663], [0.001, 8.22, 13.664], [3.19, 1.252, 14.107], [0.001, 1.251, 14.105], [3.19, 4.868, 14.514], [0.001, 4.868, 14.513], [4.784, 6.721, 15.695], [4.785, 2.976, 15.891], [4.784, 9.915, 15.575], [1.596, 6.721, 15.695], [1.596, 2.976, 15.891], [1.597, 9.915, 15.575], [3.191, 8.361, 17.315], [3.191, 4.863, 17.46], [3.191, 1.271, 17.383], [0.002, 8.361, 17.314], [0.002, 4.863, 17.46], [0.002, 1.27, 17.385], [1.597, 10.086, 19.044], [1.597, 6.637, 18.976], [1.597, 3.01, 19.049], [4.785, 10.086, 19.044], [4.785, 6.637, 18.976], [4.785, 3.01, 19.049], [0.003, 1.37, 20.858], [0.003, 8.439, 20.629], [0.003, 4.741, 20.594], [3.191, 1.37, 20.858], [3.191, 8.439, 20.628], [3.191, 4.741, 20.593]]}}], "notes_on_the_results": {"known_limit": "This design's search didn't favour stoichiometric faces.", "notes": ["in cells 1 and 2 one or more of the contact's atoms have at least four N neighbours, as in their nitride, which the mixed layer's thickness can miss; the barrier is that of this reacted interface", "in cell 1 the two interfaces together hold much more N than the semiconductor's formula gives, as the search could add and remove atoms; a real contact with less N to draw on could have another barrier", "the chemical potentials given are in the middle of the range that the two crystals allow; the search could add or remove atoms at those, as if from a reservoir, and the interface energy includes what that gained; had the two crystals been their only source, with pure elements left over, the same cells would give about 0.7 J/m², or less if those elements reacted in turn"]}, "run_times": ["structure search with the learned potential PET-MAD, 4 runs (131 to 184 atoms): 591 to 1,050 s each on 16 vCPUs (AMD EPYC).", "r²SCAN relaxation in our DFT code, 2 runs (172 to 182 atoms): 291 to 293 s each on 16 vCPUs (AMD EPYC).", "r²SCAN single point in our DFT code (182 atoms): 1,293 s on 16 vCPUs (AMD EPYC).", "r²SCAN single point in our DFT code (172 atoms): 343 s on 16 vCPUs (AMD EPYC)."]}